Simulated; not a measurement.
{"title": "CH₃F breaking the last Si–O back bond of (*O)SiF₃, on α-quartz SiO₂(0001) with 9.7 F per nm² (after 1 HF)", "sort": "cleavage of the last back bond", "process": "chemical etching, by neutral molecules or atoms in a vacuum, with no ions, light or solvent", "equation": "(*O)SiF₃ + CH₃F(g) → *OCH₃ + SiF₄(g)", "notation": "A star marks an atom that is bound to the rest of the solid, a dot a dangling bond, and (g) one molecule or atom in the gas.", "surface": "α-quartz SiO₂(0001) with 9.7 F per nm². The surface had already been through (*O)₂SiF₂ + HF(g) → (*O)SiF₃ + *OH. Each earlier step gave the lowest such product that a search found, whatever its barrier.", "molecules": ["CH₃F, fluoromethane"], "series": [{"series": "A molecule breaks one of a surface atom's bonds (the proton's relay: none; the surface: α-quartz SiO₂(0001) with 9.7 F per nm²; the site: 1; the bond: to *O (a back bond); the atom's end groups: F₃; the atom's bonds to the solid: 1; the earlier steps: 1 × HF)", "what_changes": "the etchant", "here": "CH₃F"}, {"series": "A molecule breaks one of a surface atom's bonds (the etchant: CH₃F; the proton's relay: none; the atom's end groups: F₃; the atom's bonds to the solid: 1; the earlier steps: 1 × HF; the kind of bond: one to the solid)", "what_changes": "the surface and its site", "here": "α-quartz SiO₂(0001) with 9.7 F per nm²; site 1; (*O)SiF₃; bond to *O (a back bond)"}, {"series": "A molecule breaks one of a surface atom's bonds (the etchant: CH₃F; the proton's relay: none; the surface: α-quartz SiO₂(0001) with 9.7 F per nm²; the site: 1; the atom's end groups at first: F₂; the kind of bond: one to the solid; the earlier steps' gas: HF)", "what_changes": "the number of earlier steps on that atom", "here": "1, (*O)SiF₃, bond to *O (a back bond)"}], "method": {"slab": "The slab was cut from the bulk crystal, with five planes of Si. Its lowest layers are held at the bulk's places, and their cut bonds are capped with OH. Its top was annealed with the learned potential PET-MAD-S 1.6, and r²SCAN+rVV10 then chose among several forms. For this record DFT relaxed all but the 56 held atoms of the slab's 135 (Si₃₅H₁₅O₇₀F₁₅), in a periodic cell of 12.88 by 12.88 Å at 120° (1.44 nm²) that is 25 Å high. The cell's sides and the held atoms' places were set beforehand, with our DFT code, another plane-wave PAW code.", "dft": "Plane-wave PAW DFT in VASP 6.6.1, with a cutoff of 500 eV, the Γ point alone, Gaussian smearing of 0.01 eV and a dipole correction. Each gas is one molecule in a box, at the same cutoff. The PAW datasets are VASP's C_GW_new, F_GW_new, H_GW, O_GW_new and Si, whose projectors are applied in real space on slabs. Structures were converged on r²SCAN+rVV10's own forces, to 0.03 eV/Å unless a doubt says otherwise, by our optimiser, in which a learned potential only chooses the next point. Each energy is then a single point from a fresh start, with its total moment held at a whole number. Where a closed shell on a slab had orbitals that polarise easily, or a narrow gap, a start with opposed moments was tried too, and a triplet if that won, if the gap was narrow or, in r²SCAN+rVV10, if one atom had filled and empty levels close together. A molecule with a small gap was tried at other total moments. Other methods began from r²SCAN+rVV10's moments, and on a slab kept an open shell's total. The lowest state is given, and that search can miss a lower one. The values in HSE06-D3(BJ), rev-vdW-DF2 and RPBE are such single points on r²SCAN+rVV10's structures, and not those methods' own minima or saddles. RPBE has no dispersion term, so can put a state that dispersion binds, as it does a large adsorbed molecule, far too high. Short launches in RPBE start each run, seed its spins, and print the charges of r²SCAN+rVV10's orbitals, which they then hold still. Their energies and forces, of which VASP can warn, aren't used. HSE06's exact exchange is on VASP's coarser grid (PRECFOCK = Fast), which by an estimate puts about 1% of such cases off by 0.02 to 0.05 eV, or over 10% of a small value.", "search": "Paths were searched with the potential PET-MAD (PET-MAD-S 1.6, learned from r²SCAN without spin), with D3(BJ) added. From 1 choice of reacting atoms it relaxed 109 poses with the bonds half made, tried to climb from 5 of them to saddles, and drove the bonds from 26 other starts, and found 4 paths, repeats included. 4 of the lowest paths were then tried in DFT. The record gives one that runs downhill from the gas if there is one, and otherwise the lowest, preferring those without side reactions. Each saddle has a negative curvature in DFT, and was followed down on both sides. A lower path, or another reaction altogether, may exist. Any barrier between the gas and the path's start wasn't searched for in DFT. Beside those counts, a second search from 21 new starts, with another learned potential, offered DFT one further path. The lowest product was also sought by a second search, from new starts.", "clusters": "A value “on a cluster” is the slab's in HSE06-D3(BJ), plus the named method's less HSE06-D3(BJ)'s on CH10F4O2Si3, which is cut from each structure around the reacting atoms, with H on its 6 cut bonds. A gas is its own cluster. Those runs are PySCF's, all-electron and scalar-relativistic (X2C), with density fitting and no counterpoise correction. The functionals are in x2c-TZVPPall with added diffuse functions, and the VV10 and rVV10 terms are evaluated on densities that were converged without them. CCSD(T) is on restricted Hartree–Fock orbitals in x2c-TZVPPall, with a frozen core, and without the empty natural orbitals that MP2 and HSE06 hardly fill. MP2 adds those orbitals and the step to x2c-QZVPPall with diffuse functions, without extrapolating. Whatever the cluster leaves out, such as most of a molecule's binding by dispersion, stays the hybrid's. As a test of the cut, the change from r²SCAN+rVV10 to HSE06-D3(BJ) in the reaction energy differs by 0.02 eV between cluster and slab, or 15% of that value. In six steps of deposition, ωB97M-V's values on a cluster lay a mean 0.07 eV (6%) from its values on the whole slab in our DFT code, mostly binding more, and 0.19 eV (25%) for one adsorption.", "zero_point_terms": "They are harmonic, from the vibrations of 11 atoms at and around the reacting bonds, with all the others held. DFT's are from central differences of 0.03 Å, which soften the turning of an X–H, so that a free H₂'s or HF's reads up to about 200i cm⁻¹. "}, "known_errors": ["Where 17 saddles from the same search were set against experiments, mostly for small molecules on silicon and metals, r²SCAN+rVV10's energy from the gas was off by 0.38 eV on average (70% of their mean size), and too low in 16. Against seven measured activation energies of eliminations from silanes, halodisilanes and germanes in the gas, r²SCAN+rVV10 with zero-point terms was off by 0.18 eV on average (8%), and missed our mark on the changes between like reactions (0.28 eV off, or about 100% of their mean size). On those molecules ωB97M-V (7%) and CCSD(T) (5%) met our marks. The highest step of one atom's removal didn't predict the measured activation energies of eight whole etches of Si and SiO₂, and missed our mark. Three of those, all by halogens or their atoms, had a stage for which no path to a stable product was found, and the other five were off by 0.8 eV on average (about 80%). These checks, and any counts of repeated searches, are from calculations in our DFT code, another code. The quickest 26 of 28 steps that were searched afresh in both codes had the same sort of outcome, though in one a search found only a part of the path. Their r²SCAN+rVV10 barriers and other energies differed by a mean 0.018 eV (under 2%), and by at most 0.05 eV but for two reaction energies (0.13 and 0.28 eV), whose searches probably found different products. The other 2 weren't compared.", "In a random 44 steps with a whole barrier, a harder search from another seed moved that by a mean 0.04 eV (3%), and lowered no highest saddle by over 0.05 eV, but in two it found only a barrier 0.3 or 0.5 eV (5 or 48%) higher. Of eight with a partial or stray path, it lowered one by 1.05 eV (75% of those barriers' mean). Of 11 with no barrier, it gave a saddle in one. ", "Energies are electronic ones, extrapolated to no smearing, with no zero-point, thermal or entropy terms and no spin–orbit coupling. They hold for this slab and coverage, and the slab's size wasn't varied for this case.", "A surface that earlier steps prepared may not be in its lowest form. "], "doubts": ["Some of these results are doubtful; see the notes after them."], "reacting_bonds": {"mechanism_searched": "The reacting Si atom gains F, and the O atom from which it parts gains CH₃.", "site_and_mechanism": "directly", "bonds_to_form": ["Si85–F140", "O78–C136"], "bonds_to_break": ["F140–C136", "Si85–O78"]}, "outcome": "Two saddles were found on the path.", "values": [{"quantity": "barrier, for a later part of the step", "definition": "The energy of saddle 1 less that of the adsorbed complex. It's the path's largest rise from a minimum to a later saddle. The path itself starts 0.33 eV above the latter, and no barrier between those two was calculated.", "eV": {"r²SCAN+rVV10": 3.09, "CCSD(T) on a cluster": 3.44, "HSE06-D3(BJ)": 3.42, "rev-vdW-DF2": 3.15, "RPBE": 3.93, "ωB97M-V on a cluster": 3.24}}, {"quantity": "saddle's energy from the gas, for a later part of the step", "definition": "The energy of saddle 1 less that of the reactants apart. It's negative where the saddle lies below the gas's level.", "eV": {"r²SCAN+rVV10": 2.81, "CCSD(T) on a cluster": 3.22, "HSE06-D3(BJ)": 3.21, "rev-vdW-DF2": 2.92, "RPBE": 3.97, "ωB97M-V on a cluster": 3.03}}, {"quantity": "reverse barrier, for a part of the step", "definition": "The energy of saddle 1 less that of the path's end. It's the largest such rise on the way back from the path's end.", "eV": {"r²SCAN+rVV10": 3.27, "CCSD(T) on a cluster": 3.57, "HSE06-D3(BJ)": 3.52, "rev-vdW-DF2": 3.31, "RPBE": 3.84, "ωB97M-V on a cluster": 3.35}}, {"quantity": "largest rise, for a part of the step", "definition": "Each method's own largest rise from one state to a later one, between the reactants and the products, among the states that it calculated. In r²SCAN+rVV10 it's from the adsorbed complex to saddle 1.", "eV": {"r²SCAN+rVV10": 3.09, "CCSD(T) on a cluster": 3.44, "HSE06-D3(BJ)": 3.42, "rev-vdW-DF2": 3.15, "RPBE": 3.97, "ωB97M-V on a cluster": 3.24}}, {"quantity": "adsorption energy", "definition": "The energy of the adsorbed complex less that of the reactants apart. It's negative where the gas binds, before it reacts. Only places near the reacting sites were searched.", "eV": {"r²SCAN+rVV10": -0.29, "CCSD(T) on a cluster": -0.21, "HSE06-D3(BJ)": -0.21, "rev-vdW-DF2": -0.23, "RPBE": 0.04, "ωB97M-V on a cluster": -0.21}}, {"quantity": "reaction energy", "definition": "The energy of the products apart less that of the reactants apart. It's negative where the step releases energy. The surface after was relaxed from this path's end, and may not be in its lowest form.", "eV": {"r²SCAN+rVV10": -0.12, "CCSD(T) on a cluster": -0.17, "HSE06-D3(BJ)": -0.13, "rev-vdW-DF2": -0.23, "RPBE": -0.49, "ωB97M-V on a cluster": -0.11}}, {"quantity": "reaction energy before anything leaves", "definition": "The energy of the path's end less that of the reactants apart.", "eV": {"r²SCAN+rVV10": -0.46, "CCSD(T) on a cluster": -0.35, "HSE06-D3(BJ)": -0.31, "rev-vdW-DF2": -0.38, "RPBE": 0.13, "ωB97M-V on a cluster": -0.32}}, {"quantity": "desorption energy of what leaves", "definition": "The energy of the products apart less that of the path's end. It includes the surface's relaxation afterwards, and no barrier to it was searched for.", "eV": {"r²SCAN+rVV10": 0.35, "CCSD(T) on a cluster": 0.18, "HSE06-D3(BJ)": 0.18, "rev-vdW-DF2": 0.15, "RPBE": -0.61, "ωB97M-V on a cluster": 0.21}}], "notes": ["A separate search over sites and conformers found no product of this equation alone that lies more than 0.05 eV below this path's.", "No rate is given, since the barrier or the vibrations that were calculated don't support one."], "states": {"about": "All of these are r²SCAN+rVV10's, unless a key names another method. An atom's number is its place in the cell, and a bonded neighbour is any atom within about 1.3 times the sum of the covalent radii, which at a saddle can be a mere contact. Energies count from the surface before the step, with any arriving gas far away. An imaginary wavenumber is from DFT's curvature along a direction that the optimiser's model gave, so its size is roughly a lower limit. Stiff vibrations are the harmonic ones above 1300 cm⁻¹, of the atoms around the reacting bonds alone. A slab's gap and edges are those of the whole thin slab at its k-points, surface states and underside included, so they aren't the material's own. Where a molecule has no bound empty level, its LUMO is a state of its box. The dipole is the whole cell's, and is positive where its positive end is on top. Bader's charges are from VASP's smooth valence density, in basins that critic2 found, and in tests lay up to 0.23 e from those of our DFT code (about 6% of Si's, and 10% of H's). ", "in_order": [{"state": "the surface before the step", "is": "a minimum", "lengths_Å": {"Si85–O78": 1.59}, "bonded_neighbours_Å": {"O78": "Si85 1.59, Si66 1.61", "Si85": "F133 1.56, F134 1.57, F120 1.58, O78 1.59"}, "bader_charges_e": {"O78": -1.62, "Si85": 3.29}, "gap_eV": {"r²SCAN+rVV10": 6.56, "HSE06-D3(BJ)": 7.74}, "band_edges_from_the_vacuum_eV": {"r²SCAN+rVV10": {"highest_filled": -9.24, "lowest_empty": -2.67}, "HSE06-D3(BJ)": {"highest_filled": -10.19, "lowest_empty": -2.46}}, "dipole_e_Å": -0.73, "angles_deg": {"Si85–O78–Si66": 168}}, {"state": "the arriving gas", "is": "a molecule of CH₃F", "lengths_Å": {"F140–C136": 1.39}, "stiff_vibrations_per_cm": [1467, 1481, 1483, 3018, 3108, 3110], "bonded_neighbours_Å": {"C136": "H139 1.09, H137 1.09, H138 1.09, F140 1.39", "F140": "C136 1.39"}, "bader_charges_e": {"C136": 0.56, "F140": -0.67}, "homo_lumo_gap_eV": {"r²SCAN+rVV10": 8.3, "HSE06-D3(BJ)": 9.04}}, {"state": "the adsorbed complex", "is": "a minimum off the path, the lowest that was found with the gas whole, which may lie at another site", "energy_eV": -0.29, "lengths_Å": {"F140–C136": 1.4, "F140–Si90": 3.12, "F140–Si86": 3.3}, "stiff_vibrations_per_cm": [1466, 1480, 1485, 3033, 3126, 3139], "bonded_neighbours_Å": {"Si86": "F121 1.57, F127 1.58, O79 1.60, O71 1.61", "Si90": "F125 1.57, F131 1.58, O83 1.60, O75 1.61", "C136": "H137 1.09, H138 1.09, H139 1.09, F140 1.40", "F140": "C136 1.40"}, "bader_charges_e": {"Si86": 3.28, "Si90": 3.28, "C136": 0.52, "F140": -0.67, "sum over the atoms from the gas": 0.01}, "gap_eV": {"r²SCAN+rVV10": 6.38, "HSE06-D3(BJ)": 7.62}, "dipole_e_Å": -0.4}, {"state": "the path's start", "is": "a minimum", "energy_eV": 0.04, "lengths_Å": {"Si85–F140": 3.63, "O78–C136": 5.9, "F140–C136": 1.4, "Si85–O78": 2.69}, "other_bonds_since_the_reactants": "O77–Si85 and O78–H135 formed, and O77–H135 parted"}, {"state": "saddle 1", "is": "a saddle", "energy_eV": 2.81, "lengths_Å": {"Si85–F140": 1.69, "O78–C136": 2.26, "F140–C136": 2.3, "Si85–O78": 3.05}, "angles_deg": {"C136–F140–Si85": 114, "O78–Si85–F140": 61, "F140–C136–O78": 72, "Si85–O78–C136": 77}, "imaginary_wavenumber_per_cm": 362, "stiff_vibrations_per_cm": [1413, 1430, 3122, 3318, 3328], "bonded_neighbours_Å": {"O78": "H135 0.97, Si66 1.64", "Si85": "F120 1.59, F133 1.66, F134 1.67, F140 1.69, O77 1.68", "C136": "H139 1.08, H137 1.08, H138 1.08", "F140": "Si85 1.69"}, "bader_charges_e": {"O78": -1.42, "Si85": 3.3, "C136": 0.01, "F140": -0.79}, "gap_eV": {"r²SCAN+rVV10": 2.67, "HSE06-D3(BJ)": 4.0}, "dipole_e_Å": -0.41, "other_bonds_since_the_reactants": "O77–Si85 and O78–H135 formed, and O77–H135 parted"}, {"state": "intermediate 1", "is": "a minimum", "energy_eV": 1.36, "lengths_Å": {"Si85–F140": 1.64, "O78–C136": 1.5, "F140–C136": 2.88, "Si85–O78": 3.28}, "other_bonds_since_the_reactants": "O77–Si85 and O78–H135 formed, and O77–H135 parted"}, {"state": "saddle 2", "is": "a saddle", "energy_eV": 1.44, "lengths_Å": {"Si85–F140": 1.64, "O78–C136": 1.51, "F140–C136": 2.94, "Si85–O78": 3.31}, "angles_deg": {"C136–F140–Si85": 97, "O78–Si85–F140": 74, "F140–C136–O78": 88, "Si85–O78–C136": 86}, "imaginary_wavenumber_per_cm": 312, "stiff_vibrations_per_cm": [1469, 1477, 1507, 3109, 3225, 3260], "bonded_neighbours_Å": {"O78": "H135 0.98, C136 1.51, Si66 1.71", "Si85": "F120 1.60, F133 1.63, F140 1.64, F134 1.69, O77 1.72", "C136": "H137 1.08, H139 1.08, H138 1.08, O78 1.51", "F140": "Si85 1.64"}, "bader_charges_e": {"O78": -1.37, "Si85": 3.29, "C136": 0.22, "F140": -0.84}, "gap_eV": {"r²SCAN+rVV10": 5.99, "HSE06-D3(BJ)": 7.25}, "dipole_e_Å": -0.92, "other_bonds_since_the_reactants": "O77–Si85 and O78–H135 formed, and O77–H135 parted"}, {"state": "the path's end", "is": "a minimum", "energy_eV": -0.46, "lengths_Å": {"Si85–F140": 1.56, "O78–C136": 1.44, "F140–C136": 3.33, "Si85–O78": 4.15}, "stiff_vibrations_per_cm": [1480, 1490, 1514, 3050, 3138, 3145], "bonded_neighbours_Å": {"O78": "C136 1.44, Si66 1.62", "Si85": "F120 1.56, F133 1.56, F140 1.56, F134 1.57", "C136": "H138 1.09, H137 1.09, H139 1.09, O78 1.44", "F140": "Si85 1.56"}, "bader_charges_e": {"O78": -1.39, "Si85": 3.29, "C136": 0.46, "F140": -0.83}, "gap_eV": {"r²SCAN+rVV10": 6.14, "HSE06-D3(BJ)": 7.26}, "dipole_e_Å": -0.51}, {"state": "the surface after the step", "is": "a minimum", "lengths_Å": {"O78–C136": 1.44}, "stiff_vibrations_per_cm": [1481, 1485, 1498, 3043, 3128, 3145], "bonded_neighbours_Å": {"O78": "C136 1.44, Si66 1.62", "C136": "H138 1.09, H137 1.09, H139 1.09, O78 1.44"}, "bader_charges_e": {"O78": -1.39, "C136": 0.43}, "gap_eV": {"r²SCAN+rVV10": 6.16, "HSE06-D3(BJ)": 7.27}, "band_edges_from_the_vacuum_eV": {"r²SCAN+rVV10": {"highest_filled": -8.57, "lowest_empty": -2.41}, "HSE06-D3(BJ)": {"highest_filled": -9.46, "lowest_empty": -2.19}}, "dipole_e_Å": -0.52}, {"state": "the leaving gas", "is": "a molecule of SiF₄", "lengths_Å": {"Si85–F140": 1.56}, "bonded_neighbours_Å": {"Si85": "F134 1.56, F133 1.56, F120 1.56, F140 1.56", "F140": "Si85 1.56"}, "bader_charges_e": {"Si85": 3.3, "F140": -0.82}, "homo_lumo_gap_eV": {"r²SCAN+rVV10": 10.5, "HSE06-D3(BJ)": 11.51}}]}, "structures": {"about": "Positions in Å of the reacting groups and the atoms that hold them, with the vacuum along +z. The minima and saddles are r²SCAN+rVV10's. The slab is periodic in its plane, so two bonded atoms may be printed a cell apart.", "the path's start": "Si66 -2.33 12.07 12.43; O77 -5.20 9.93 13.43; O78 -2.58 10.90 13.52; Si85 -4.56 9.73 14.91; F120 -5.61 9.03 15.85; F133 -4.18 11.05 15.64; F134 -3.33 8.74 14.83; H135 -2.02 10.12 13.45; C136 -6.50 12.84 17.47; H137 -7.33 13.52 17.68; H138 -5.54 13.32 17.69; H139 -6.60 11.91 18.04; F140 -6.52 12.53 16.11", "saddle 1": "Si66 -2.27 12.20 12.48; O77 -5.08 9.79 13.42; O78 -2.46 11.28 13.81; Si85 -4.43 9.19 14.84; F120 -5.39 8.61 15.97; F133 -2.80 9.18 15.15; F134 -4.18 7.69 14.15; H135 -2.33 10.32 13.79; C136 -2.40 11.57 16.06; H137 -2.81 12.55 15.86; H138 -1.39 11.32 15.77; H139 -2.89 10.94 16.78; F140 -4.47 10.73 15.52", "saddle 2": "Si66 -2.26 12.26 12.49; O77 -5.06 9.68 13.51; O78 -2.63 11.32 13.86; Si85 -4.60 8.89 14.97; F120 -5.50 7.96 15.91; F133 -3.00 9.13 15.19; F134 -4.18 7.53 14.05; H135 -3.09 10.45 13.79; C136 -2.51 11.73 15.31; H137 -2.41 12.80 15.31; H138 -1.65 11.20 15.70; H139 -3.44 11.43 15.78; F140 -4.98 10.23 15.84", "the path's end": "Si66 -2.32 12.09 12.51; O77 -5.16 10.25 13.00; O78 -2.67 10.98 13.64; Si85 -4.65 8.47 16.28; F120 -5.61 7.26 16.45; F133 -3.61 8.49 17.44; F134 -3.86 8.40 14.92; H135 -4.21 10.23 13.25; C136 -2.73 11.19 15.06; H137 -2.32 12.15 15.35; H138 -2.16 10.39 15.54; H139 -3.78 11.17 15.37; F140 -5.48 9.79 16.31"}, "notes_on_the_results": {"doubts": ["Its highest filled level lies at its back.", "At the path's start O78–Si85 parted already. No saddle was located for that, and one may lie higher.", "By the path's start, O77–H135 parted too. The equation doesn't show that, and the energies include it.", "One of the potential's lowest adsorbed complexes reacted as DFT relaxed it, by this step or another, so there may be a way with no barrier."]}, "run_times": ["search for the lowest product with the learned potential PET-MAD and D3(BJ), 2 runs (135 to 140 atoms): 443 to 502 s each on 16 vCPUs (AMD EPYC, Intel Xeon).", "relaxations with the learned potential PET-MAD and D3(BJ) (135 atoms): 573 s on 8 vCPUs (AMD EPYC).", "search for the step's paths with the learned potential PET-MAD and D3(BJ) (140 atoms): 7,819 s on 16 vCPUs (Intel Xeon).", "starts for a second search with the learned potential PET-MAD and D3(BJ) (140 atoms): 595 s on 8 vCPUs (AMD EPYC).", "searches for saddles and their ends with a learned potential, and not DFT (140 atoms): 128 s on one shared H100.", "single points on a second search's paths with the learned potential PET-MAD and D3(BJ) (140 atoms): 65 s on 4 vCPUs (Intel Xeon).", "first guesses at the step's saddles with the learned potential PET-MAD and D3(BJ) (140 atoms): 463 s on 16 vCPUs (Intel Xeon).", "relaxations with a learned potential, and not DFT (135 atoms): 41 s on one shared H100.", "checks of the proposed structures with the learned potential PET-MAD and D3(BJ) (140 atoms): 26 s on 8 vCPUs (Intel Xeon).", "single points of a molecule or a capped cluster in HSE06-D3(BJ), ωB97M-V, r²SCAN+rVV10, in a triple-zeta basis, in PySCF, 8 runs (5 to 20 atoms): 17 to 313 s each on 8 vCPUs (AMD EPYC, Intel Xeon).", "CCSD(T) of a molecule or a capped cluster in a triple-zeta basis, with MP2 in a quadruple-zeta one, in PySCF, 5 runs (15 to 20 atoms): 473 to 1,907 s each on 16 vCPUs (AMD EPYC, Intel Xeon).", "CCSD(T) of a molecule or a capped cluster in a triple-zeta basis, with MP2 in a quadruple-zeta one, in PySCF, 3 runs (5 to 15 atoms): 13 to 187 s each on 8 vCPUs (AMD EPYC, Intel Xeon)."]}